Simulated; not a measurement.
{"formula": "LaCo4Ga", "space_group": "P-6m2", "property": "magnetic ground state among collinear orders", "method": {"name": "r²SCAN", "program": "dft", "known_error": "On metals of V to Ni other than oxides and halides in our tests, it told rightly whether a magnet has a net moment or is an antiferromagnet in 82 of 96, made strong magnets' net moments 14% too large on average, and gave moments to 13 of 22 that have no magnetic order. Its competing phases and elements may have used any of our builds. Put on one zero, their energies agreed within 0.13 meV per atom in nine of ten, but about one magnetic run in fifty ended in another state."}, "notes": ["The moments are spins alone, and a site's is that within a sphere whose radius is about 0.4 of its atom's shortest bond.", "A label such as Co1 counts that element's sites, in the structure's order.", "Moments that are too large can reverse the polarisation's sign, as they do in iron.", "r²SCAN puts the magnetic metals Cr, Fe and Co too low in energy beside many of their compounds, so one that has been made can seem unstable, most of all where that element is among its competing phases.", "In our tests r²SCAN made most magnetic metals' net moments too large, a few by over half. A weak moment can be several times too large, and even a large one may not be real."], "caution": "Some of these results are doubtful; see the notes after them.", "structure": {"cell": {"a": 5.223, "c": 3.856}, "sites": [["La", "1a", 0, 0, 0], ["Co", "1c", "1/3", "2/3", 0], ["Co", "3k", 0.495, 0.505, 0.5], ["Ga", "1e", "2/3", "1/3", 0]], "relaxed_in": "r²SCAN", "starting_structure": "a guess, made by putting other elements into another crystal's structure, and relaxing or resizing it with learned potentials"}, "values": {"magnetic_order": "ferromagnetic", "kind_of_order_is_decided_in_this_method": true, "net_moment_μB_per_formula_unit": 5.57, "magnetisation_T": 0.71, "site_moments_μB": {"La": -0.25, "Co1": 1.85, "Co2": 1.64, "Ga": -0.04}, "spin_polarisation_at_fermi_level_percent": -52, "list_of_orders": [{"order": "parallel spins", "energy_meV_per_magnetic_atom": 0}, {"order": "spins opposed in none of the Co1–Co2 pairs at 2.42 Å, none of the Co2–Co2 pairs at 2.53 Å and 2/3 at 2.69 Å", "energy_meV_per_magnetic_atom": 28}, {"order": "spins opposed in 1/3 of the Co1–Co2 pairs at 2.42 Å, 2/3 of the Co2–Co2 pairs at 2.53 Å and none at 2.69 Å", "energy_meV_per_magnetic_atom": 72}, {"order": "spins opposed in all of the Co1–Co2 pairs at 2.42 Å, none of the Co2–Co2 pairs at 2.53 Å and none at 2.69 Å", "energy_meV_per_magnetic_atom": 172}]}, "ground_state": {"method": "r²SCAN", "program": "dft", "energy_above_hull_meV_per_atom": 160}, "notes_on_the_results": {"notes": ["By their coarse meshes of k-points, the list's energies can be several meV off.", "The polarisation is averaged over about 0.1 eV, and is negative since it favours the minority spin.", "Another structure of this formula, one built by analogy with a form of TbCo₄Ga, in space group P6/mmm, lies 64 meV per atom below the crystal.", "This is the lowest state found from 11 collinear starts. The list's distances and energies, per Co, are from rougher runs with fewer k-points, on the structure relaxed from parallel spins. With the two compared states relaxed and with the full k-points, the best other state (spins opposed in half of the Co1–Co2 pairs at 2.42 Å, none of Co2–Co2 at 2.53 Å and none at 2.69 Å) lies 21 meV per Co higher. The list leaves out further states, from +73 up.", "The best other state, which lay at +73 meV per Co in the rougher runs, has relaxed into a structure that differs from the ground state's by a strain of up to 4.9% and shifts of up to 0.14 Å. A start with parallel spins that is relaxed from there reaches no clearly lower form."]}}